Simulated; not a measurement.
{"formula": "TiCl3", "space_group": "C2/c", "property": "lattice thermal conductivity", "of": {"temperature_K": 300}, "method": {"name": "the phonons' Boltzmann equation with three-phonon, four-phonon and isotope scattering but none by spins, and wave-like tunnelling between branches, on forces from r²SCAN+U+rVV10", "program": "The DFT code, phono3py 4.13 and FourPhonon 1.3, with our own scripts for the force constants", "known_error": "In our test of r²SCAN+rVV10 near 300 K on 14 crystals of layers or chains, and none of molecules, it was typically a factor of 1.4 from the measured value, and mostly too high. None of those was a metal or a magnet, or held hydrogen."}, "notes": ["The conductivity is a mean over directions, for the perfect lattice as it is at 0 K, whether or not that survives to this temperature.", "The force constants were fitted to the forces in 22 randomly displaced supercells, with Born charges found by perturbation theory with PBEsol+U, on the crystal as relaxed in that, with a U of 4 eV on Ti.", "Across weak bonds the value is the least sure: in three layered crystals, other random supercells moved it by 11 to 24%, and the ratio of the best direction to the worst by up to 37%.", "The strongest bonds set the cubic forces' share, which says little of a loosely held atom.", "The carriers' medians are weighted by the heat that each mode carries, and that of the free path needn't be the product of the other two. These medians follow whichever modes still carry the heat, so more scattering can raise them.", "The carriers' speed along a direction is only its part that way, and the figures that name no direction are of the mean.", "Branches are counted from the lowest at each wavevector.", "The phonons' mesh has 450 wavevectors, and a listed mode's share of the heat is that of all its equivalent wavevectors together. The modes nearest Γ also stand for the longer waves that the mesh misses, so their shares, and those of the lowest frequencies, depend on the mesh.", "Tunnelling between branches is in the conductivity, and is left out of the shares of the heat and of the medians.", "An element's sites are numbered in the order in which the structure lists them.", "The heat capacity and the diffusivity too are the vibrations' alone.", "Wavevectors q are in the reciprocal axes of the conventional cell.", "The remaining notes are on the crystal's structure and ground state.", "In our tests on five chlorides and bromides, the gap in r²SCAN with a U was up to 1.5 eV too narrow.", "r²SCAN+U+rVV10 can choose the wrong magnetic order, or give one to a crystal that really has none.", "A U can give moments to a compound with one d electron that really has none, as it does the metal SrVO₃, and VO₂, whose ions really pair."], "caution": "The crystal's structure or ground state is in some doubt; see the notes after the results.", "structure": {"cell": {"a": 6.11, "b": 10.896, "c": 11.623, "beta": 90.52}, "sites": [["Ti", "4e", 0, 0.0054, 0.25], ["Ti", "4e", 0, 0.3287, 0.25], ["Cl", "8f", 0.1484, 0.1672, 0.1302], ["Cl", "8f", 0.1815, 0.156, 0.6311], ["Cl", "8f", 0.1811, 0.5099, 0.6313]], "relaxed_in": "r²SCAN+U+rVV10 (U = 1.4 eV on Ti)", "starting_structure": "a measured one from the Crystallography Open Database"}, "values": {"conductivity_W_per_m_K": 2.8, "conductivity_by_axis_W_per_m_K": {"a": 3.9, "b": 3.8, "c": 0.78}, "isotopically_pure_conductivity_W_per_m_K": 2.9, "conductivity_in_100_nm_grains_W_per_m_K": 2.3, "conductivity_by_axis_within_one_100_nm_grain_W_per_m_K": {"a": 3.1, "b": 3.1, "c": 0.64}, "frequency_below_which_heat_is_carried_in_100_nm_grains_cm-1": {"50%": 57, "90%": 143}, "percent_of_heat_by_the_lowest_three_branches_in_100_nm_grains": 39, "lattice_thermal_diffusivity_mm2_per_s": 1.8, "isochoric_heat_capacity_MJ_per_m3_K": 1.57, "heat_carriers": {"median_free_path_nm": 15, "median_speed_km_per_s": 2.1, "median_lifetime_ps": 6.2, "percent_of_heat_capacity_that_carries_half_the_heat": 2.8}, "heat_carriers_along_the_best_direction": {"median_speed_km_per_s": 1.9, "median_lifetime_ps": 6.2, "percent_of_heat_capacity_that_carries_half_the_heat": 1.6}, "heat_carriers_along_the_worst_direction": {"median_speed_km_per_s": 1.5, "median_lifetime_ps": 9.0, "percent_of_heat_capacity_that_carries_half_the_heat": 0.53}, "frequency_below_which_heat_is_carried_cm-1": {"50%": 53, "90%": 134}, "percent_of_heat_by_frequency_cm-1": {"0 to 25": 14, "25 to 50": 32, "50 to 75": 25, "75 to 100": 10, "100 to 125": 6, "125 to 150": 5, "150 to 175": 1, "175 to 200": 1, "200 to 225": 1, "225 to 250": 0, "over 250": 5}, "percent_of_heat_by_branch": {"1": 13, "2": 16, "3": 15, "4": 11, "5": 14, "6": 7, "7 to 48": 24}, "modes_that_carry_the_most_heat": [{"branch": 3, "at": "q = (0, 1/5, 0)", "equivalent_wavevectors": 2, "frequency_cm-1": 25, "speed_km_per_s": 4.0, "lifetime_ps": 40, "percent_of_heat": 2.4}, {"branch": 3, "at": "q = (1/9, 0, 0)", "equivalent_wavevectors": 2, "frequency_cm-1": 26, "speed_km_per_s": 4.2, "lifetime_ps": 32, "percent_of_heat": 2.1}, {"branch": 3, "at": "q = (0, 1/5, 1/5)", "equivalent_wavevectors": 4, "frequency_cm-1": 27, "speed_km_per_s": 3.5, "lifetime_ps": 17, "percent_of_heat": 1.3}, {"branch": 3, "at": "q = (1/9, 0, −1/5)", "equivalent_wavevectors": 2, "frequency_cm-1": 26, "speed_km_per_s": 4.0, "lifetime_ps": 26, "percent_of_heat": 1.3}, {"branch": 2, "at": "q = (1/9, 0, 0)", "equivalent_wavevectors": 2, "frequency_cm-1": 16, "speed_km_per_s": 2.7, "lifetime_ps": 45, "percent_of_heat": 1.2}, {"branch": 4, "at": "q = (1/9, 1/5, 1/5)", "equivalent_wavevectors": 4, "frequency_cm-1": 38, "speed_km_per_s": 3.9, "lifetime_ps": 14, "percent_of_heat": 1.2}, {"branch": 2, "at": "q = (1/9, 1/5, 0)", "equivalent_wavevectors": 4, "frequency_cm-1": 21, "speed_km_per_s": 2.2, "lifetime_ps": 37, "percent_of_heat": 1.1}, {"branch": 4, "at": "q = (1/9, 1/5, 0)", "equivalent_wavevectors": 4, "frequency_cm-1": 37, "speed_km_per_s": 3.6, "lifetime_ps": 13, "percent_of_heat": 1.0}], "heat_capacity_weighted_anharmonic_linewidth_percent_of_frequency": 2.1, "cubic_forces_at_classical_thermal_displacements_percent_of_harmonic": 20, "four_phonon_percent_of_heat_carrying_phonons_scattering": 13, "tunnelling_percent_of_conductivity": 7}, "ground_state": {"method": "r²SCAN+U+rVV10", "program": "dft", "energy_above_hull_meV_per_atom": 0, "magnetic_order": "antiferromagnetic"}, "notes_on_the_results": {"notes": ["The forces are those of the antiferromagnetic state that was calculated, at 0 K. Its spins or orbitals then have less symmetry than the crystal, so the fit averages the force constants over their domains, and misses the harmonic forces by 4.6%. Heat that the spins carry is left out, and so is their scattering of phonons. That scattering would lower the lattice's part, above all where the spins are disordered. In our test at 300 K, MnF₂, MnO and MnTe, and NiO and Fe₂O₃ with a U, came out at 0.7 to 1.4 times their measured conductivities, but Cr₂O₃ at 3.4 times.", "The conductivity would be 16% higher without four-phonon scattering, and 7% lower in the relaxation-time approximation.", "Our own correction for the longest sound waves, which phono3py's mesh samples poorly, gives 8% of the conductivity.", "The grains' walls are taken to scatter every phonon. The conductivity in grains includes 0.20 W/(m K) of tunnelling, which was calculated again with the walls' scattering added to the modes' widths. The values by axis within one grain include tunnelling.", "Tunnelling isn't calculated again for the mean values without four-phonon scattering and with one isotope of each element, but is held at 0.20 W/(m K).", "By the fitted force constants, the lowest optical mode at Γ is 29 cm⁻¹, moving the atoms mostly along a, with 67% of its kinetic energy on Cl (23% on Cl2 and 22% on Cl3) and 33% on Ti (17% on Ti1 and 16% on Ti2); and the lowest mode of the waves that double the cell, at q = (0, 0, 1/2), is 16 cm⁻¹, with 68% of its kinetic energy on Cl (23% on Cl2 and 23% on Cl1) and 32% on Ti (17% on Ti1 and 16% on Ti2). Under 40 cm⁻¹ the fit can be off by tens of cm⁻¹, and can hide a weak instability. A mode can be low because its atoms are heavy, so these shares needn't show which atom is held most loosely.", "A separate calculation of its harmonic spectrum, by frozen waves, found no imaginary mode at its own wavevectors.", "The remaining notes are on the crystal's structure and ground state.", "In its magnetic order, a distortion shifts atoms by up to 0.01 Å, which is averaged out in the structure that is given."]}, "run_times": {"this_property": ["Drawing of randomly displaced supercells: 4 s on 4 vCPUs (AMD EPYC).", "r²SCAN+U+rVV10 single point, 24 runs (spin-polarised): from 13 min (320 atoms, 1 k-point) to 2.8 h (320 atoms, 6 k-points) on 32 vCPUs, summing to 14 h.", "r²SCAN+U+rVV10 single point, 2 runs (192 atoms, 1 k-point, spin-polarised): 7.0 to 7.2 min each on 16 vCPUs (AMD EPYC).", "PBEsol+U single point, 2 runs (64 atoms, 8 k-points, spin-polarised): 45 to 52 s each on 16 vCPUs (AMD EPYC).", "PBEsol+U search for the lowest filling of the orbitals (64 atoms, 2 k-points, spin-polarised, light settings): 20 min on 16 vCPUs (AMD EPYC).", "PBEsol+U relaxation, 3 runs (64 atoms, spin-polarised): from 59 s (8 k-points, 2 steps) to 3.9 min (8 k-points, 11 steps) on 16 vCPUs (AMD EPYC), summing to 7.9 min.", "PBEsol+U single point with band energies, 2 runs (64 atoms, 36 k-points, spin-polarised): 3.5 min (bands at 56 k-points) and 3.7 min (bands at 38 k-points) on 16 vCPUs (AMD EPYC).", "PBEsol+U DFPT permittivity and Born charges with their ground state (64 atoms, 12 k-points, 16-point k-mesh for the field's response in a reduced basis, spin-polarised): 31 min on 32 vCPUs (Intel Xeon).", "phono3py and FourPhonon, phonon Boltzmann transport with three-phonon scattering and randomly sampled four-phonon processes, after a fit of force constants to given forces (16 atoms, 450 three-phonon q-points): 4.4 min on 16 vCPUs (AMD EPYC).", "Together these used 486 vCPU-hours."]}}